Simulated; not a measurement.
{"material": "amorphous Si₃₀Te₅₀Se₂₀", "nominal_atomic_percent": {"Se": 20.0, "Si": 30.0, "Te": 50.0}, "how_its_cells_were_made": "A learned potential (a NEP) cooled 6 melts of about 100 atoms (starting temperature 1200 K) at 0.7 K/ps, under 0.3 GPa, and another, PET-MAD, annealed them. VASP, in r²SCAN+rVV10 without spin, then relaxed each glass's atoms and volume at 0 K. The melts were cooled under a load, which was chosen to bring six trial glasses near their measured densities. So fast a quench leaves more disorder than a real glass has, and the composition may really crystallise or unmix.", "cells": 6, "density": {"method": "The volume that VASP's r²SCAN+rVV10 gave after the learned potential's quench.", "known_error": "It was about 4% under the measured density in 32 chalcogenide glasses and films.", "g_per_cm3": 4.24}, "thermal_conductivity": {"method": "Calculated by the harmonic theory of Allen and Feldman, in r²SCAN+rVV10 without spin, by our plane-wave PAW DFT code. That relaxed each cell's atoms again at its volume, to 0.003 eV/Å, and found its force constants by perturbation theory, at 300 eV and Γ. They were interpolated to 4×4×4 wavevectors, with the long-ranged forces of the Born charges. Those forces are left out in cell 5, where the filled and empty levels at that k-point, which may be a defect's, lie within 0.5 eV, and the levels there are smeared by 0.05 eV. A mode's diffusivity sums its couplings to the others by the heat flux, and we gave that sum's delta function a Gaussian's standard deviation of 0.37 to 0.38 meV, which is four spacings of the lower half of the modes. The modes have Bose–Einstein statistics, and the structure is frozen at every temperature. Anharmonicity, the long free paths of sound waves, any electrons' heat and a film's interfaces are left out.", "known_error": "It usually reads low, and it failed its check on changes. For about 35 chalcogenide glasses and films at room temperature, it gave a median of about 0.75 of the measured value, and 0.6 to 1.15 for eight in ten. Most bulk selenides read about 0.7, as did Ge₂Sb₂Te₅, the best-measured film, while one laboratory's films and two Te-rich glasses mostly read high. It followed the changes among bulk Ge–Ga–Se glasses, but among like tellurides it did worse than assuming none. Other temperatures are unchecked, and many such glasses soften or crystallise below 600 K.", "numerical_tests": "In tests on about ten chalcogenide cells, another k-point moved the value at 300 K by up to 4%, and the recommended 500 eV by about 1% at most. Leaving out the Born charges' forces lowered it by 2 to 6%. VASP's force constants, with our own sum, gave 7% more in one cell. Twice the atoms moved GeSe₂'s by −1 ± 3%.", "at_300_k_w_per_m_k": 0.12, "its_standard_error_over_the_cells": 0.004, "by_cell_at_300_k_w_per_m_k": {"1": 0.12, "2": 0.107, "3": 0.13, "4": 0.129, "5": 0.12, "6": 0.113}, "thermal_diffusivity_at_300_k_mm2_per_s": 0.109, "by_temperature_w_per_m_k": {"100 K": 0.107, "150 K": 0.113, "200 K": 0.117, "250 K": 0.119, "300 K": 0.12, "400 K": 0.121, "500 K": 0.122, "600 K": 0.122}}, "minimum_thermal_conductivity": {"method": "Cahill and Pohl's formula, for comparison, with the speeds of sound from Voigt's averages of VASP's r²SCAN+rVV10 elastic constants. For those a learned potential proposed how the ions follow a strain.", "known_error": "It reads high. For about 35 chalcogenides, the value at 300 K was a median 1.3 times the measured one, and 1.1 to 2.1 for eight in ten. Such cells' Young's moduli average about 14% under the measured ones, so the speeds are probably a little low.", "longitudinal_and_transverse_speeds_km_per_s": [2.22, 1.22], "at_300_k_w_per_m_k": 0.24, "at_high_temperature_w_per_m_k": 0.24}, "thermodynamics": {"method": "Our harmonic sums over the same r²SCAN+rVV10 modes of our DFT code, at constant volume.", "known_error": "They weren't checked against measurements. They leave out anharmonicity, expansion, the glass transition and the configurational entropy.", "heat_capacity_j_per_g_k": {"100 K": 0.183, "150 K": 0.217, "200 K": 0.239, "250 K": 0.252, "300 K": 0.26, "400 K": 0.27, "500 K": 0.274, "600 K": 0.277}, "vibrational_entropy_at_300_k_j_per_k_and_mole_of_atoms": 40.1, "zero_point_energy_mev_per_atom": 32.2}, "vibrations": {"method": "Our sums over the same harmonic r²SCAN+rVV10 modes and Allen–Feldman diffusivities of our DFT code, with the cells pooled. A participation ratio is 1 where all atoms share a mode's energy equally.", "known_error": "They weren't checked against measurements. In four cells of various glasses, VASP's wavenumbers agreed within about 5 cm⁻¹ (root mean square). So small a cell describes the lowest band poorly, and overstates a localised mode's participation ratio.", "columns": ["per cent of the modes", "their mean diffusivity in mm²/s", "per cent of the conductivity at 300 K", "their mean participation ratio at Γ", "per cent of the infrared intensity at Γ, by the Born charges of cells 1, 2, 3, 4 and 6"], "by_wavenumber_per_cm": {"0 to 50": [18.1, 0.279, 50.3, 0.34, 0.9], "50 to 100": [26.9, 0.129, 34.4, 0.35, 3.4], "100 to 150": [13.9, 0.05, 6.8, 0.22, 2.8], "150 to 200": [10.4, 0.011, 1.1, 0.09, 2.5], "200 to 250": [1.9, 0.003, 0.1, 0.05, 2.0], "250 to 300": [1.9, 0.004, 0.1, 0.05, 5.0], "300 to 350": [7.8, 0.035, 2.2, 0.08, 36.0], "350 to 400": [10.3, 0.052, 4.1, 0.12, 35.4], "400 to 450": [6.3, 0.018, 0.8, 0.07, 9.9], "450 to 500": [2.2, 0.005, 0.1, 0.04, 1.8], "500 to 550": [0.4, 0.001, 0.0, 0.03, 0.3]}}, "dielectric_response": {"method": "Perturbation theory in r²SCAN+rVV10 by our DFT code, on one shifted k-point, with the ions' part from the harmonic modes at Γ. One soft mode can dominate that part in a cell, so these are medians over cells 1, 2, 3, 4 and 6.", "known_error": "These weren't checked against measurements, and defect levels in a quenched cell's gap can inflate them. In 99 chalcogenide cells the electronic constant was a median 6% above that of a method in VASP, and the static one 9%. In cells 1 and 4, the program warned that the k-points may be too few for this response.", "electronic_dielectric_constant": 7.89, "static_dielectric_constant": 11.1, "mean_born_charges_e": {"Se": -1.38, "Si": 1.9, "Te": -0.58}}, "run_times": ["r²SCAN+rVV10 relaxation, perturbation theory with a field and Allen–Feldman sums in our DFT code, 5 runs (100 atoms): 806 to 1,103 s each on 16 vCPUs (AMD EPYC).", "r²SCAN+rVV10 relaxation, perturbation theory and Allen–Feldman sums in our DFT code (100 atoms): 995 s on 16 vCPUs (AMD EPYC)."]}